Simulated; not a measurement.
{"material": "amorphous Ge₂₅Ga₈Te₆₇", "nominal_atomic_percent": {"Ga": 8.0, "Ge": 25.0, "Te": 67.0}, "how_its_cells_were_made": "A learned potential (a NEP) cooled 6 melts of about 100 atoms (starting temperature 1200 K) at 0.7 K/ps, under 0.3 GPa, and another, PET-MAD, annealed them. VASP, in r²SCAN+rVV10 without spin, then relaxed each glass's atoms and volume at 0 K. The melts were cooled under a load, which was chosen to bring six trial glasses near their measured densities. So fast a quench leaves more disorder than a real glass has, and the composition may really crystallise or unmix.", "cell": "Number 3 of 6. One cell's values scatter about the glass's.", "atoms_in_the_cell": {"Ga": 8, "Ge": 25, "Te": 67}, "structure": {"method": "A learned potential's quench, last relaxed in r²SCAN+rVV10 by our DFT code.", "cubic_cell_side_angstrom": 14.994, "positions_angstrom": {"Ga": [[0.12, 10.21, 8.74], [3.97, 2.75, 3.58], [8.33, 12.88, 4.52], [10.64, 5.55, 2.73], [9.15, 5.82, 10.27], [12.6, 12.96, 3.01], [8.32, 8.22, 4.82], [7.8, 2.47, 8.39]], "Ge": [[4.13, 10.25, 0.66], [9.62, 11.6, 13.45], [1.63, 1.58, 12.45], [9.94, 2.95, 14.87], [0.94, 13.36, 10.51], [0.9, 2.48, 6.18], [13.53, 10.92, 12.31], [9.39, 4.42, 6.25], [8.29, 9.32, 11.37], [13.05, 1.85, 3.07], [8.43, 12.66, 0.46], [5.72, 1.15, 14.63], [12.66, 7.37, 10.11], [13.55, 4.45, 0.23], [5.5, 12.32, 2.53], [2.65, 4.12, 0.03], [3.59, 2.1, 8.85], [1.16, 11.68, 2.99], [0.53, 9.02, 0.11], [3.35, 13.79, 10.0], [5.75, 9.93, 7.49], [2.67, 10.12, 9.07], [6.35, 4.44, 0.64], [2.86, 8.4, 6.11], [14.5, 6.28, 7.43]], "Te": [[1.17, 11.18, 11.99], [13.42, 1.62, 5.69], [14.65, 14.9, 12.15], [11.88, 6.99, 7.71], [12.27, 2.74, 13.7], [10.15, 0.44, 10.89], [0.09, 7.82, 2.38], [11.65, 5.07, 5.07], [5.94, 9.35, 4.85], [6.48, 9.57, 14.62], [4.57, 3.76, 5.92], [8.09, 2.2, 5.77], [0.64, 1.76, 8.79], [2.6, 12.58, 14.58], [11.32, 0.31, 8.39], [2.85, 8.45, 14.19], [12.22, 6.6, 0.92], [4.0, 7.9, 8.72], [11.99, 10.75, 1.64], [10.6, 14.2, 4.15], [13.53, 14.88, 1.46], [7.39, 4.35, 11.54], [8.3, 11.09, 2.5], [8.56, 8.09, 9.08], [3.08, 5.01, 2.45], [14.85, 12.81, 8.25], [4.33, 11.46, 10.75], [8.64, 5.19, 14.46], [0.11, 8.78, 6.51], [14.64, 3.78, 2.51], [8.25, 12.48, 7.13], [7.55, 0.4, 9.95], [2.09, 1.04, 4.29], [2.9, 13.56, 2.24], [8.46, 1.01, 13.87], [4.7, 4.62, 13.52], [12.63, 10.04, 9.97], [12.11, 8.98, 3.82], [10.36, 2.89, 2.51], [14.97, 11.6, 0.59], [5.92, 4.16, 9.15], [14.47, 12.38, 4.76], [8.69, 7.3, 2.35], [10.06, 9.03, 13.31], [0.18, 6.82, 10.02], [3.35, 11.07, 6.65], [0.62, 5.37, 13.8], [10.97, 12.71, 7.63], [4.27, 14.67, 7.77], [6.02, 8.35, 12.18], [1.98, 4.91, 6.2], [0.83, 3.73, 11.14], [7.62, 6.28, 6.39], [12.01, 12.76, 13.53], [6.18, 14.36, 4.14], [11.18, 6.2, 11.9], [9.6, 14.77, 1.41], [10.19, 9.92, 5.51], [10.11, 3.85, 8.73], [2.34, 9.32, 3.21], [4.0, 0.87, 11.46], [5.89, 13.43, 14.93], [1.96, 1.62, 0.06], [6.27, 2.11, 2.16], [8.33, 11.93, 11.22], [13.68, 8.54, 13.38], [5.91, 6.26, 2.47]]}}, "density": {"method": "The volume that VASP's r²SCAN+rVV10 gave after the learned potential's quench.", "known_error": "It was about 4% under the measured density in 32 chalcogenide glasses and films.", "g_per_cm3": 5.38}, "thermal_conductivity": {"method": "Calculated by the harmonic theory of Allen and Feldman, in r²SCAN+rVV10 without spin, by our plane-wave PAW DFT code. That relaxed the cell's atoms again at its volume, to 0.003 eV/Å, and found its force constants by perturbation theory, at 420 eV and Γ. They were interpolated to 4×4×4 wavevectors. The long-ranged forces of the Born charges are left out in this cell, where the filled and empty levels at that k-point, which may be a defect's, lie within 0.5 eV, and the levels there are smeared by 0.05 eV. A mode's diffusivity sums its couplings to the others by the heat flux, and we gave that sum's delta function a Gaussian's standard deviation of 0.29 meV, which is four spacings of the lower half of the modes. The modes have Bose–Einstein statistics, and the structure is frozen at every temperature. Anharmonicity, the long free paths of sound waves, any electrons' heat and a film's interfaces are left out.", "known_error": "It usually reads low, and it failed its check on changes. For about 35 chalcogenide glasses and films at room temperature, it gave a median of about 0.75 of the measured value, and 0.6 to 1.15 for eight in ten. Most bulk selenides read about 0.7, as did Ge₂Sb₂Te₅, the best-measured film, while one laboratory's films and two Te-rich glasses mostly read high. It followed the changes among bulk Ge–Ga–Se glasses, but among like tellurides it did worse than assuming none. Other temperatures are unchecked, and many such glasses soften or crystallise below 600 K.", "at_300_k_w_per_m_k": 0.128, "along_x_y_and_z_at_300_k_w_per_m_k": [0.14, 0.123, 0.121], "by_temperature_w_per_m_k": {"100 K": 0.12, "150 K": 0.125, "200 K": 0.127, "250 K": 0.127, "300 K": 0.128, "400 K": 0.128, "500 K": 0.129, "600 K": 0.129}}, "run_times": ["r²SCAN+rVV10 relaxation, perturbation theory and Allen–Feldman sums in our DFT code (100 atoms): 4,492 s on 16 vCPUs (AMD EPYC)."]}